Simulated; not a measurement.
{"formula": "Sc2RhIrAl4", "space_group": "Amm2", "property": "Mössbauer parameters", "of": {"nucleus": "193Ir"}, "method": {"name": "r²SCAN", "program": "dft", "known_error": "These runs use's own PAW data, which differ from the ground state's."}, "notes": ["Spin–orbit coupling is left out, which can move the gradients at and beside Ir. In our tests it moved some heavy elements' by next to nothing, and Bi's in Bi₂Se₃ by over half."], "values": {"sites": {"Ir": {"isomer_shift_mm_per_s": 1.33, "quadrupole_splitting_mm_per_s": -1.56, "Vzz_1e21_V_per_m2": -10.1, "asymmetry": 0.04, "Vzz_axis": "along b"}}}, "structure": {"cell": {"a": 6.979, "b": 4.119, "c": 9.525}, "sites": [["Sc", "2a", 0, 0, 0], ["Sc", "2b", 0.5, 0, 0.1387], ["Rh", "2a", 0, 0, 0.2789], ["Ir", "2b", 0.5, 0, 0.8559], ["Al", "4c", 0.1964, 0, 0.714], ["Al", "4c", 0.3022, 0, 0.4216]], "relaxed_in": "r²SCAN", "starting_structure": "a calculated one from the Open Quantum Materials Database"}, "ground_state": {"method": "r²SCAN", "program": "dft", "energy_above_hull_meV_per_atom": 70, "magnetic_order": "none"}, "notes_on_the_results": {"notes": ["The parameters are for atoms at rest. Velocities are for the γ ray of 73 keV. The splitting has the sign of eQVzz, for the ground level's tabulated quadrupole moment Q of +751 mb (Stone, IAEA, INDC(NDS)-0833, 2021).", "By Löwdin's projections in the DFT code, Ir's d orbitals hold 8.22 electrons, and dxy + dx²−y² − (dxz + dyz)/2 − dz² is 0.00, with z along the axis of Vzz. These counts move charge from anions to cations, so they compare only between sites with like neighbours, and to about 0.03 electron. A positive imbalance makes Vzz more positive, but uneven p orbitals, which aren't counted, often outweigh it.", "The isomer shift is against Ir metal, from the density at the nucleus by a straight line that is fitted to the measured shifts of 7 sites. So few sites make the known error itself unsure, and five of them are complex ions, which we calculated in salts of our own choice."]}, "run_times": {"this_property": ["r²SCAN single point with electric field gradients (8 atoms, 2,880 k-points): 1.7 min on 4 vCPUs (Intel Xeon).", "r²SCAN single point with electric field gradients on a coarser k-mesh as a check (8 atoms, 1,536 k-points): 1.8 min on 4 vCPUs (Intel Xeon).", "r²SCAN single point (8 atoms, 800 k-points): 31 s on 4 vCPUs (AMD EPYC).", "Together these used 16 vCPU-minutes."]}}